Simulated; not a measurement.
{"formula": "BaPa2Se5", "space_group": "I4/mcm", "property": "electric field gradients and quadrupole couplings", "method": {"name": "r²SCAN+rVV10", "program": "dft", "known_error": "In our tests on 74 crystals, none a known magnet or with a U, 83 quadrupole couplings lay typically 10% from the measured ones, but small ones can be far off, and in four salts with nearly degenerate d orbitals Fe's Mössbauer splittings were mostly 1.6 to 3 times too large."}, "notes": ["The gradients are for atoms at rest. Vzz is the tensor's principal value of largest size. A coupling is the size of eQVzz/h, for the isotope's tabulated quadrupole moment Q (Stone, IAEA, INDC(NDS)-0833, 2021). A site's number counts its element's sites in the structure's order.", "Spin–orbit coupling is left out, which can move the gradients at and beside Pa. In our tests it moved some heavy elements' by next to nothing, and Bi's in Bi₂Se₃ by over half.", "The gradients are those of the magnetic state, whose order, uneven filling of the orbitals or slight distortion can give a site a gradient or an asymmetry that the structure's symmetry forbids. Where it makes a site's atoms differ, the largest is given. An NQR line leaves out the hyperfine field of that order, which would split it.", "The remaining notes are on the crystal's structure and ground state.", "Few compounds of Pa have been made, so a missing competing phase is likelier than usual.", "A partly filled 5f shell has several states in r²SCAN, and a calculation can end in one that is up to 0.1 eV per atom above the lowest, with another gap and another ranking of the magnetic orders.", "r²SCAN puts the filled 5f levels of protactinium too high and the empty ones too low, which can close a gap, and then makes its magnetic order unreliable.", "r²SCAN+rVV10 can give a metal moments that are too large, or that the real one lacks, and can choose the wrong order."], "caution": "Some of these results are doubtful; see the notes after them.", "values": {"sites": {"Ba": {"Vzz_1e21_V_per_m2": 0.12, "asymmetry": 0.0, "Vzz_axis": "along c (towards a neighbouring Se)", "isotope": "137Ba", "quadrupole_coupling_size_MHz": 0.711, "highest_NQR_line_MHz": 0.355}, "Pa": {"Vzz_1e21_V_per_m2": null}, "Se1": {"Vzz_1e21_V_per_m2": -7.15, "asymmetry": 0.0}, "Se2": {"Vzz_1e21_V_per_m2": 6.06, "asymmetry": 0.88}}}, "structure": {"cell": {"a": 7.83, "c": 14}, "sites": [["Ba", "4a", 0, 0, 0.25], ["Pa", "8h", 0.1556, 0.6556, 0], ["Se", "4c", 0, 0, 0], ["Se", "16l", 0.1488, 0.6488, 0.3673]], "relaxed_in": "r²SCAN+rVV10", "starting_structure": "a calculated one from the Open Quantum Materials Database"}, "ground_state": {"method": "r²SCAN+rVV10", "program": "dft", "energy_above_hull_meV_per_atom": 0, "magnetic_order": "ferromagnetic", "kind_of_order_is_decided_in_this_method": false}, "notes_on_the_results": {"notes": ["In 10²¹ V/m², Vzz comes out as −21.3 (asymmetry 0.40) at Pa. That isn't given as a value, since the f shell may be partly filled, and this calculation can't be relied on for which of its orbitals are filled.", "At Se1 and Se2, a coarser mesh of k-points may change the gradient by up to a quarter, or by 0.04 × 10²¹ V/m² where it is small.", "Where the asymmetry is near 1, Vzz's sign and axis say little.", "The remaining notes are on the crystal's structure and ground state.", "The ground state's moments on protactinium are the spins alone, without the orbital moments that spin–orbit coupling brings. The real moments on protactinium, and their order, may be quite different, or they may vanish.", "The magnetic order is undecided, since the lowest states are too close to rank with confidence.", "Spin–orbit coupling takes the ground state's density of states at the Fermi level from 0.42 to 0.73 per eV per atom. So large a change may come from a sharp peak, and is then unreliable."]}, "run_times": {"this_property": ["r²SCAN+rVV10 single point with electric field gradients, 2 runs (16 atoms, spin-polarised): 2.2 min (200 k-points) and 5.5 min (432 k-points) on 16 vCPUs (Intel Xeon)."]}}